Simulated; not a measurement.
{"formula": "Ba2ZnO3", "space_group": "C2/c", "property": "Seebeck coefficient against doping and temperature", "of": {"carriers": "electrons"}, "method": {"name": "Boltzmann equation at a constant relaxation time, on HSE06's bands with spin–orbit coupling, as our own script fitted them to its levels and r²SCAN's", "program": "The DFT code and BoltzTraP2 26.3.1", "known_error": "In our only tests with gaps over 1 eV in r²SCAN, on three oxides and TiCoSb, whose gaps reach 2.2 eV, it fell short of all 14 measured coefficients, typically by a third. Our checks add no k-points between the lines that a note describes, so a value can occasionally be off by several times what they show, above all where many bands cross near an edge, as in a supercell."}, "notes": ["Each mass is that of one parabolic band with as many electrons and the same conductivity or Seebeck coefficient.", "The values without an axis are for grains of all orientations side by side. In so low a symmetry the axes are the conductivity's principal ones, which are found anew at each doping and temperature.", "While one sign of carrier conducts, the coefficient depends on how the relaxation time changes with energy, and not on its length. The second set of values has scattering in proportion to the density of states, which in doped crystals missed measurements by more, nearly always falling short, and sometimes had the wrong sign.", "Doping only moves the Fermi level in the static crystal's bands, which is crude at 10²¹ per cm³. Phonon drag and polarons are left out, and whether the crystal can be so doped or so heated isn't calculated.", "The remaining notes are on the crystal's structure and ground state.", "The gap in r²SCAN is typically 20 to 30% too narrow, by our tests."], "values": {"net_doping_per_cm3": [1e+18, 1e+19, 1e+20, 1e+21], "seebeck_coefficient_microvolt_per_K": {"300 K": [-365, -179, -52, -37], "600 K": [-459, -266, -111, -67], "900 K": [-532, -338, -173, -92]}, "seebeck_coefficient_with_scattering_by_density_of_states_microvolt_per_K": {"300 K": [-320, -139, -27, 0], "600 K": [-406, -213, -50, 33], "900 K": [-457, -262, -82, 36]}, "seebeck_coefficient_by_axis_microvolt_per_K": {"best conducting": {"300 K": [-366, -179, -53, -48], "600 K": [-460, -266, -110, -85], "900 K": [-530, -335, -168, -114]}, "second": {"300 K": [-365, -179, -52, -34], "600 K": [-460, -267, -117, -58], "900 K": [-542, -348, -190, -77]}, "third": {"300 K": [-364, -178, -50, -21], "600 K": [-457, -264, -106, -49], "900 K": [-524, -329, -159, -72]}}, "conductivity_over_relaxation_time_1e18_per_ohm_m_s": {"300 K": [0.075, 0.74, 6.9, 34], "600 K": [0.071, 0.71, 6.4, 33], "900 K": [0.063, 0.62, 5.5, 30]}, "conductivity_over_relaxation_time_by_axis_1e18_per_ohm_m_s": {"best conducting": {"300 K": [0.084, 0.84, 7.8, 42], "600 K": [0.081, 0.8, 7.3, 41], "900 K": [0.071, 0.7, 6.1, 39]}, "second": {"300 K": [0.074, 0.73, 6.8, 37], "600 K": [0.071, 0.7, 6.4, 35], "900 K": [0.063, 0.63, 5.7, 31]}, "third": {"300 K": [0.067, 0.66, 6.0, 23], "600 K": [0.063, 0.62, 5.5, 22], "900 K": [0.054, 0.53, 4.6, 20]}}, "fermi_level_above_the_conduction_band_bottom_eV": {"300 K": [-0.04, 0.03, 0.2, 0.47], "600 K": [-0.14, -0.02, 0.18, 0.46], "900 K": [-0.28, -0.09, 0.13, 0.43]}, "conductivity_mass_in_electron_masses": {"300 K": [0.38, 0.38, 0.41, 0.83], "600 K": [0.39, 0.4, 0.44, 0.87], "900 K": [0.45, 0.45, 0.52, 0.93]}, "seebeck_mass_in_electron_masses": {"300 K": [0.37, 0.37, 0.38, 1.2], "600 K": [0.38, 0.39, 0.44, 1.1], "900 K": [0.45, 0.46, 0.54, 1.1]}, "highest_power_factor_over_relaxation_time_1e10_W_per_m_K2_s": {"300 K": 5.1, "600 K": 15, "900 K": 26}, "doping_at_that_power_factor_per_cm3": {"300 K": 7e+20, "600 K": 8e+20, "900 K": 8e+20}, "seebeck_coefficient_at_that_power_factor_microvolt_per_K": {"300 K": -44, "600 K": -73, "900 K": -99}, "with_a_coefficient_of_at_least_100_microvolt_per_K": {"highest_power_factor_over_relaxation_time_1e10_W_per_m_K2_s": {"300 K": 2.5, "600 K": 8.3, "900 K": 26}, "doping_at_that_power_factor_per_cm3": {"300 K": 2e+19, "600 K": 1e+20, "900 K": 8e+20}, "seebeck_coefficient_at_that_power_factor_microvolt_per_K": {"300 K": -133, "600 K": -100, "900 K": -100}}, "gap_of_these_bands_eV": 4.41}, "structure": {"cell": {"a": 5.849, "b": 11.374, "c": 12.585, "beta": 93.29}, "sites": [["Ba", "8f", 0.2336, 0.2051, 0.3474], ["Ba", "8f", 0.2409, 0.1037, 0.925], ["Zn", "8f", 0.2294, 0.4983, 0.8362], ["O", "4e", 0, 0.003, 0.25], ["O", "4e", 0, 0.4063, 0.25], ["O", "8f", 0.1818, 0.3297, 0.8669], ["O", "8f", 0.2271, 0.0985, 0.5352]], "relaxed_in": "r²SCAN", "starting_structure": "a measured one from the Crystallography Open Database"}, "ground_state": {"method": "r²SCAN", "program": "dft", "energy_above_hull_meV_per_atom": 0, "magnetic_order": "none"}, "notes_on_the_results": {"notes": ["The bands are r²SCAN's, corrected by a fit to HSE06's own levels at 36 k-points. Near the edges the fit misses a point that is left out of it by about 2 meV, on average.", "The bands have a gap of 4.41 eV, against a gap of 3.44 eV in r²SCAN with spin–orbit coupling.", "The sums count the calculated bands' states within 1.2 eV of the band edges, with BoltzTraP2's limit on the Fermi function's argument (fd._FD_XMAX) set to 60. For the second set, our script finds the mean squared velocity at each energy in bins of 0.005 meV, on up to eight randomly shifted k-meshes.", "BoltzTraP2 interpolated the bands from 359 k-points that symmetry leaves distinct, and misses further points near the edges by about 1 meV. The crystal's lattice planes lie up to 12.6 Å apart, so each k-point near a band edge was put on a line of 12 across the zone, at right angles to those planes. As a check, the sums were repeated with lines of half as many, and with a Fourier series that is smoother from one line to the next, each time with other random shifts. That changes the given tables of Seebeck coefficients and conductivities by 3% or less, with a coefficient's size taken as at least 86 μV/K and at most 500.", "The highest power factor is sought among the dopings of 10¹⁷ to 10²¹ per cm³ that give the coefficient the carriers' own sign, and leave the Fermi level within 0.5 eV of the gap. At 300, 600 and 900 K its coefficient is under 100 μV/K in size, so the carriers' own conduction of heat would leave a poor thermoelectric."]}, "run_times": {"this_property": ["r²SCAN+SOC single point with band energies, 9 runs (24 atoms, 24 k-points): from 18 s (bands at 6 k-points) to 97 s (bands at 60 k-points) on 16 vCPUs, summing to 7.8 min.", "Gaussian-process model of a hybrid's correction to the bands, 3 runs: 1 to 2 s each on 4 vCPUs (AMD EPYC), summing to 5 s.", "HSE06+SOC single point with band energies, 4 runs (24 atoms, 12 k-points, light settings): from 1.7 min (bands at 6 k-points) to 2.1 min (bands at 9 k-points) on 32 vCPUs (AMD EPYC), summing to 7.8 min.", "BoltzTraP2, band interpolation and Boltzmann transport, 3 runs (24 atoms, 26 bands): from 44 s (359 irreducible k-points) to 55 s (230 irreducible k-points) on 4 vCPUs (AMD EPYC), summing to 2.5 min.", "Together these used 6.4 vCPU-hours."]}}